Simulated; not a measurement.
{"material": "Hf0.5Zr0.5O2 with Gd on 6.25% of the cation sites and compensating vacancies on 1.56% of the O sites, as a (001) film at +3% biaxial strain", "wanted": "its permittivity, stiffness and piezoelectric constants", "series": ["Hf0.5Zr0.5O2 with 2 X on cation sites and 1 anion vacancy, in a cell of 32 formula units, as a (001) film at +3% strain: the element X changes", "Hf0.5Zr0.5O2 with 2 Gd on cation sites and 1 anion vacancy, in a cell of 32 formula units, as a (001) film: the strain changes", "Fluorite oxides with 2 Gd on cation sites and 1 anion vacancy, in a cell of 32 formula units, as a (001) film at +3% strain: the host changes"], "method": "Plane-wave PAW DFT in our DFT code, at 0 K, in a neutral periodic cell of 32 formula units, Hf15Zr15Gd2O63, with a smooth cutoff centred at 570 eV (510 in HSE06). Structures were searched with the learned potential PET-MAD, and relaxed on the forces of r²SCAN+rVV10. The cations are in one fixed quasi-random arrangement. Vacancies and guest anions are on the lowest sites that a search of each stress-free phase found. The search for the tetragonal phase leans against forms in which Hf and Zr lose their eighth bond, so such a form can lie lower. The film is a bulk cell with no surfaces, whose plane is held at this strain from the same composition's stress-free polar phase (positive is tensile). It can stretch and shear out of that plane. The other phases are clamped to that plane, each in the lowest of the orientations that fit it best. One that wasn't found may last in an orientation that fits less well. The 4f shell of Gd is held in the core. Values in r²SCAN, PBEsol and LDA are each relaxed again in that functional, on its own lattice. Gaps are between the last filled and the first empty level on four k-points that include Γ, after a search for lower electronic states, and HSE06's are on the r²SCAN+rVV10 structures. Optical permittivities and Born charges are by perturbation theory, on k-points that our DFT code refines. The ions' harmonic response, the stiffness and the Berry phases are by finite differences on the k-point (¼, ¼, ¼).", "definitions": "Permittivities are relative and at fixed strain, stiffnesses are at fixed field, and piezoelectric constants are the proper ones. All are those of one domain, with no part from moving walls, hopping defects or a change of phase. Axes 1, 2 and 3 are x, y and z, which lie along or near each cell's a, b and c. In the polar phase a is the long axis, and c points along the polarisation as counted from the fluorite structure. The tetragonal phase has a cell like the fluorite's, and its fourfold axis is that of its largest shift, which is usually a. d33f is along the normal of the film, with the plane across it clamped. A mean is a third of the trace. Stiffnesses are the slopes of the stress in the strained state, and C13 is that of σ3. The effective polar frequency is that at which one vibration with all the Born charges' strength would give the ions' part of the permittivity. The shifts are means along axis 3, for a field or a strain along it, and linearity is tested only there. Coordinations are Hoppe's effective ones.", "known_errors": ["Mean errors of r²SCAN+rVV10 against measurements at room temperature, with marks that were set beforehand: monoclinic and polar fluorites' static permittivity, 17% on 4 values (mark 25%); bulk yttria-stabilised zirconia's static permittivity, 21% on 4 values (mark 20%) and 44% on 1 change with doping, which misses; doped tetragonal and cubic films' static permittivity, 41% on 6 values (mark 25%), which misses; yttria-stabilised zirconia's optical permittivity, 9% on 1 value (mark 10%).", "For HfO2 and its alloys alone, the sizes were off by these amounts: static permittivity −31 to +145% (8 values).", "For ZrO2 and its alloys alone, the sizes were off by these amounts: static permittivity −11 to +27% (6 values); optical permittivity +9% (1 value).", "Laboratories differ by up to about half on these permittivities. Stiffnesses, piezoelectric constants, strained films and uncompensated vacancies weren't checked against measurements.", "Against denser k-meshes, in one or two doped cells, the semilocal permittivities, stiffnesses and e33 moved by 0.2% at most, and the shears' e by under 2%, but the one k-point splits tetragonal HfO2's two equal principal values by up to 6%.", "In 16 polar cells VASP, along our DFT code's patterns of shifts, differed on average by 2.9% in the ions' part of ε33, 3.7% in e33 and 0.6% in C33.", "In 3 doped hafnias, the standard deviation between two or three quasi-random arrangements was 0 to 2% in the monoclinic phase's mean static permittivity, 1 to 5% in the polar one's, 18 to 39% in the tetragonal one's and 7 to 43% in e33.", "In 5 doped zirconias, the standard deviation between two or three quasi-random arrangements was 0 to 1% in the monoclinic phase's mean static permittivity, 1 to 10% in the polar one's, 2 to 7% in the tetragonal one's and 3 to 32% in e33."], "doubts": ["Some of these results are doubtful; see the notes after them."], "phases": {"polar orthorhombic (Pca2₁)": {"mean_static_permittivity": {"r²SCAN+rVV10": 27.2, "PBEsol": 28.9}, "static_permittivity_normal_to_the_film": {"r²SCAN+rVV10": 28.8, "PBEsol": 30.1, "LDA": 27.0}, "static_permittivity_11_22_33": {"r²SCAN+rVV10": [21.4, 31.4, 28.8], "PBEsol": [22.9, 33.9, 30.1], "LDA": [22.1, 30.2, 27.0]}, "mean_optical_permittivity": {"r²SCAN+rVV10": 4.81, "PBEsol": 5.23, "LDA": 5.26}, "e33_C_per_m2": {"r²SCAN+rVV10": -2.49, "PBEsol": -2.42, "LDA": -2.37}, "e31_C_per_m2": {"r²SCAN+rVV10": -3.9, "PBEsol": -3.87, "LDA": -2.81}, "e32_C_per_m2": {"r²SCAN+rVV10": -2.39, "PBEsol": -2.36, "LDA": -2.0}, "e15_C_per_m2": {"r²SCAN+rVV10": -0.74, "PBEsol": -0.76, "LDA": -0.57}, "e24_C_per_m2": {"r²SCAN+rVV10": 0.28, "PBEsol": 0.31, "LDA": 0.43}, "d33f_pm_per_V": {"r²SCAN+rVV10": -8.19, "PBEsol": -8.34, "LDA": -7.49}, "C11_C22_C33_GPa": {"r²SCAN+rVV10": [140, 325, 319], "PBEsol": [138, 312, 307], "LDA": [233, 342, 320]}, "C23_C13_C12_GPa": {"r²SCAN+rVV10": [93, 40, 21], "PBEsol": [91, 43, 23], "LDA": [104, 76, 64]}, "C44_C55_C66_GPa": {"r²SCAN+rVV10": [77, 42, 80], "PBEsol": [72, 37, 76], "LDA": [79, 60, 91]}, "gap_eV": {"r²SCAN+rVV10": 3.76, "PBEsol": 3.39, "LDA": 3.32, "HSE06": 4.87}, "lattice_constants_A": {"r²SCAN+rVV10": [5.427, 5.21, 5.012], "PBEsol": [5.417, 5.204, 5.002], "LDA": [5.369, 5.166, 4.949]}, "no_value": {"r²SCAN": "It relaxed to a structure nearer to the monoclinic phase. It ended 0.10 Å rms from the pure monoclinic phase, with 0 atoms over 0.7 Å from its sites, and 11% of the way to the tetragonal phase."}, "what_explains_them_in_r²SCAN+rVV10": {"angles_deg": [89.7, 90.3, 90.0], "volume_per_cation_site_A3": 35.42, "density_g_per_cm3": 7.864, "by_element": {"Gd": {"coordination": 6.4, "bond_A": 2.32, "bader_charge_e": 2.21, "mean_born_charge_e": 3.99, "shift_against_O_pm_per_MV_per_cm": 1.21, "shift_against_O_pm_per_percent_of_strain": -2.46}, "Hf": {"coordination": 6.4, "bond_A": 2.142, "bader_charge_e": 2.73, "mean_born_charge_e": 5.22, "shift_against_O_pm_per_MV_per_cm": 1.03, "shift_against_O_pm_per_percent_of_strain": -1.65}, "Zr": {"coordination": 6.2, "bond_A": 2.15, "bader_charge_e": 2.69, "mean_born_charge_e": 5.28, "shift_against_O_pm_per_MV_per_cm": 1.11, "shift_against_O_pm_per_percent_of_strain": -1.61}, "O": {"coordination": 3.2, "bond_A": 2.153, "bader_charge_e": -1.36, "mean_born_charge_e": -2.63}}, "mean_stress_in_the_plane_GPa": 10.7, "anions'_mean_polar_shift_A": 0.232, "vacancies'_and_guest_anions'_sites": [{"what": "anion vacancy", "bonded_sites": ["Gd", "Hf", "Zr"], "nearest_dopant_A": 2.1}], "effective_polar_frequency_per_cm": 267, "ions'_part_of_the_permittivity_33": {"linear": 24.0, "between fields of ±1 MV/cm": 24.1}, "with_the_ions_clamped": {"e33_C_per_m2": 0.52, "C33_GPa": 397}, "ions'_part_of_e33_C_per_m2": {"linear": -3.0, "between strains of ±0.5%": -3.01}}}, "tetragonal (P4₂/nmc)": {"orientation": "It has its fourfold axis in the film's plane.", "static_permittivity_normal_to_the_film": {"r²SCAN+rVV10": 28.7, "r²SCAN": 25.3, "PBEsol": 25.9, "LDA": 26.8}, "static_permittivity's_principal_values": {"r²SCAN+rVV10": [22.8, 30.0, 32.1], "r²SCAN": [22.4, 25.4, 30.1], "PBEsol": [22.9, 26.2, 30.2], "LDA": [24.0, 51.7]}, "mean_optical_permittivity": {"r²SCAN+rVV10": 4.78, "r²SCAN": 4.74, "PBEsol": 5.16, "LDA": 5.21}, "gap_eV": {"r²SCAN+rVV10": 4.35, "r²SCAN": 4.36, "PBEsol": 3.86, "LDA": 3.84, "HSE06": 5.5}, "lattice_constants_A": {"r²SCAN+rVV10": [5.427, 5.21, 5.026], "r²SCAN": [5.443, 5.222, 5.048], "PBEsol": [5.417, 5.204, 5.028], "LDA": [5.369, 5.166, 4.967]}, "share_of_Hf_and_Zr_with_eight_bonds_of_those_that_vacancies_allow": {"r²SCAN+rVV10": 0.15, "r²SCAN": 0.11, "PBEsol": 0.11, "LDA": 0.19}, "what_explains_them_in_r²SCAN+rVV10": {"angles_deg": [94.2, 90.7, 90.0], "volume_per_cation_site_A3": 35.42, "density_g_per_cm3": 7.864, "by_element": {"Gd": {"coordination": 7.2, "bond_A": 2.351, "bader_charge_e": 2.22, "mean_born_charge_e": 3.99, "shift_against_O_pm_per_MV_per_cm": 1.07}, "Hf": {"coordination": 6.4, "bond_A": 2.138, "bader_charge_e": 2.72, "mean_born_charge_e": 5.13, "shift_against_O_pm_per_MV_per_cm": 1.16}, "Zr": {"coordination": 6.3, "bond_A": 2.153, "bader_charge_e": 2.68, "mean_born_charge_e": 5.25, "shift_against_O_pm_per_MV_per_cm": 0.98}, "O": {"coordination": 3.3, "bond_A": 2.158, "bader_charge_e": -1.36, "mean_born_charge_e": -2.6}}, "mean_stress_in_the_plane_GPa": 9.4, "anions'_mean_tetragonal_shift_along_a_b_c_A": [0.01, 0.29, 0.05], "vacancies'_and_guest_anions'_sites": [{"what": "anion vacancy", "bonded_sites": ["Hf", "Hf", "Hf", "Zr"], "nearest_dopant_A": 4.5}], "effective_polar_frequency_per_cm": 256, "ions'_part_of_the_permittivity_33": {"linear": 24.0, "between fields of ±1 MV/cm": 24.3}}}, "monoclinic (P2₁/c)": {"orientation": "It has its long axis (when stress-free) in the film's plane and its twofold axis in the film's plane.", "mean_static_permittivity": {"r²SCAN+rVV10": 18.7, "r²SCAN": 19.2, "PBEsol": 19.6, "LDA": 18.5}, "static_permittivity_normal_to_the_film": {"r²SCAN+rVV10": 20.4, "r²SCAN": 20.8, "PBEsol": 21.4, "LDA": 20.3}, "static_permittivity's_principal_values": {"r²SCAN+rVV10": [16.3, 19.5, 20.4], "r²SCAN": [16.8, 20.1, 20.9], "PBEsol": [17.1, 20.3, 21.4], "LDA": [16.1, 19.1, 20.3]}, "mean_optical_permittivity": {"r²SCAN+rVV10": 4.64, "r²SCAN": 4.61, "PBEsol": 5.03, "LDA": 5.04}, "gap_eV": {"r²SCAN+rVV10": 4.2, "r²SCAN": 4.29, "PBEsol": 3.76, "LDA": 3.7, "HSE06": 5.32}, "lattice_constants_A": {"r²SCAN+rVV10": [5.427, 5.21, 5.128], "r²SCAN": [5.443, 5.222, 5.142], "PBEsol": [5.417, 5.204, 5.125], "LDA": [5.369, 5.166, 5.082]}, "what_explains_them_in_r²SCAN+rVV10": {"angles_deg": [90.2, 99.4, 90.0], "volume_per_cation_site_A3": 35.76, "density_g_per_cm3": 7.79, "by_element": {"Gd": {"coordination": 6.7, "bond_A": 2.304, "bader_charge_e": 2.2, "mean_born_charge_e": 3.95, "shift_against_O_pm_per_MV_per_cm": 0.57}, "Hf": {"coordination": 6.5, "bond_A": 2.128, "bader_charge_e": 2.72, "mean_born_charge_e": 5.13, "shift_against_O_pm_per_MV_per_cm": 0.62}, "Zr": {"coordination": 6.5, "bond_A": 2.143, "bader_charge_e": 2.68, "mean_born_charge_e": 5.21, "shift_against_O_pm_per_MV_per_cm": 0.64}, "O": {"coordination": 3.4, "bond_A": 2.144, "bader_charge_e": -1.36, "mean_born_charge_e": -2.59}}, "mean_stress_in_the_plane_GPa": 3.7, "vacancies'_and_guest_anions'_sites": [{"what": "anion vacancy", "bonded_sites": ["Hf", "Hf", "Zr"], "nearest_dopant_A": 3.6}], "effective_polar_frequency_per_cm": 334, "ions'_part_of_the_permittivity_33": {"linear": 15.7, "between fields of ±1 MV/cm": 15.7}}}}, "changes": {"from": "Hf0.5Zr0.5O2 with Gd on 6.25% of the cation sites and compensating vacancies on 1.56% of the O sites, as a (001) film at 0% biaxial strain", "the polar phase's static permittivity normal to the film": {"r²SCAN+rVV10": 3.9, "PBEsol": 4.3, "LDA": 2.6, "methods_agree_on_the_sign": "yes"}, "the polar phase's e33, in C/m²": {"r²SCAN+rVV10": -0.98, "PBEsol": -1.03, "LDA": -0.77, "methods_agree_on_the_sign": "yes"}, "the polar phase's d33 with its plane clamped, in pm/V": {"r²SCAN+rVV10": -4.07, "PBEsol": -4.43, "LDA": -3.14, "methods_agree_on_the_sign": "yes"}, "the tetragonal phase's static permittivity normal to the film, with its fourfold axis in the film's plane": {"methods_agree_on_the_sign": "yes", "note": "In at least one method the other case's tetragonal cell is far from its pure phase."}}, "r²SCAN+rVV10_structure_of_the_polar_phase": {"cell_A": [[10.854, 0.0, 0.0], [0.0, 10.419, 0.0], [-0.046, 0.061, 10.024]], "fractional_positions": {"Gd": "0.9905 0.9953 0.9994; 0.7643 0.4888 0.7450", "Hf": "0.9861 0.9918 0.4999; 0.0208 0.7537 0.2475; 0.9828 0.4947 0.4957; 0.0145 0.2577 0.7500; 0.7346 0.7591 0.4996; 0.7328 0.2557 0.4970; 0.4986 0.7618 0.7430; 0.5136 0.7549 0.2496; 0.4858 0.4912 0.0042; 0.4873 0.4891 0.5054; 0.5149 0.2533 0.7504; 0.2657 0.9934 0.2474; 0.2372 0.7544 0.9985; 0.2348 0.7567 0.4980; 0.2332 0.2600 0.0035", "Zr": "0.0189 0.7520 0.7460; 0.9881 0.4915 0.0004; 0.0158 0.2590 0.2506; 0.7688 0.9945 0.7440; 0.7659 0.9980 0.2570; 0.7411 0.7694 0.0218; 0.7627 0.4946 0.2473; 0.7347 0.2555 0.0001; 0.4849 0.9917 0.9986; 0.4826 0.9948 0.4981; 0.5135 0.2567 0.2494; 0.2590 0.9936 0.7507; 0.2662 0.4887 0.7493; 0.2673 0.4940 0.2525; 0.2328 0.2546 0.5003", "O": "0.8471 0.8532 0.8744; 0.8945 0.8614 0.6277; 0.8557 0.8657 0.3836; 0.8834 0.8505 0.1366; 0.9365 0.5966 0.8273; 0.8299 0.6030 0.5630; 0.9347 0.5930 0.3170; 0.8135 0.5910 0.0620; 0.8686 0.3458 0.8795; 0.8927 0.3584 0.6218; 0.8535 0.3642 0.3772; 0.8918 0.3670 0.1302; 0.9270 0.0941 0.8069; 0.8153 0.0903 0.5650; 0.9336 0.0948 0.3248; 0.8130 0.0990 0.0839; 0.6025 0.8533 0.8843; 0.6372 0.8831 0.6317; 0.6028 0.8829 0.3811; 0.6383 0.8966 0.1331; 0.5852 0.6406 0.6024; 0.6835 0.6594 0.3263; 0.5752 0.6508 0.0806; 0.6047 0.3842 0.8783; 0.6329 0.3749 0.6204; 0.6072 0.3913 0.3743; 0.6400 0.3872 0.1258; 0.6762 0.1471 0.8291; 0.5679 0.1492 0.5775; 0.6773 0.1563 0.3281; 0.5637 0.1552 0.0756; 0.3565 0.8587 0.8718; 0.3853 0.8595 0.6199; 0.3544 0.8600 0.3718; 0.3941 0.8589 0.1230; 0.4468 0.5955 0.8324; 0.3290 0.5993 0.5807; 0.4358 0.5972 0.3342; 0.3254 0.5959 0.0791; 0.3593 0.3604 0.8780; 0.3919 0.3594 0.6286; 0.3596 0.3630 0.3800; 0.3892 0.3598 0.1279; 0.4311 0.0888 0.8222; 0.3171 0.0943 0.5762; 0.4300 0.0933 0.3242; 0.3178 0.0920 0.0730; 0.1161 0.8768 0.8689; 0.1418 0.8891 0.6200; 0.1054 0.8872 0.3748; 0.1488 0.8819 0.1289; 0.1892 0.6482 0.8276; 0.0766 0.6511 0.5736; 0.1833 0.6547 0.3266; 0.0709 0.6572 0.0739; 0.1118 0.3868 0.8772; 0.1420 0.3876 0.6276; 0.1078 0.3889 0.3777; 0.1444 0.3983 0.1270; 0.1770 0.1519 0.8319; 0.0682 0.1543 0.5755; 0.1833 0.1537 0.3261; 0.0742 0.1728 0.0804"}}, "notes_on_the_results": {"doubts": ["The polar phase's softest strain has a modulus of 37 GPa in r²SCAN+rVV10, 33 GPa in PBEsol and 54 GPa in LDA, so the constants d that involve it are uncertain.", "In every method the tetragonal cell has distorted with the cell's own period, and only 11 to 19% of the Hf and Zr that could have eight bonds keep them. That can halve its permittivity."]}, "run_times": ["one phase's search with PET-MAD, and its r²SCAN+rVV10 relaxations in our DFT code, 3 runs (95 atoms): 1,037 to 1,419 s each on 4 vCPUs (AMD EPYC).", "one phase's search with PET-MAD, and its r²SCAN+rVV10 relaxations in our DFT code, 3 runs (95 atoms): 1,572 to 1,652 s each on 8 vCPUs (AMD EPYC).", "one phase's r²SCAN+rVV10 relaxations in our DFT code as a clamped film, with starts and steps from PET-MAD, 3 runs (95 atoms): 220 to 455 s each on 8 vCPUs (AMD EPYC, AMD EPYC 9755, Intel Xeon).", "r²SCAN+rVV10 relaxations and responses to fields and strains, for 3 phases, in our DFT code (95 atoms): 6,653 s on 16 vCPUs (AMD EPYC).", "the phases relaxed again in r²SCAN, in our DFT code, with steps from PET-MAD (95 atoms): 623 s on 8 vCPUs (Intel Xeon).", "r²SCAN relaxations and responses to fields and strains, for 2 phases, in our DFT code (95 atoms): 3,649 s on 16 vCPUs (Intel Xeon).", "the phases relaxed again in PBEsol, in our DFT code, with steps from PET-MAD (95 atoms): 209 s on 8 vCPUs (AMD EPYC).", "PBEsol relaxations and responses to fields and strains, for 3 phases, in our DFT code (95 atoms): 3,589 s on 16 vCPUs (AMD EPYC).", "the phases relaxed again in LDA, in our DFT code, with steps from PET-MAD (95 atoms): 685 s on 8 vCPUs (Intel Xeon).", "LDA relaxations and responses to fields and strains, for 3 phases, in our DFT code (95 atoms): 1,492 s on 16 vCPUs (AMD EPYC).", "HSE06 single points in our DFT code, with a search for lower electronic states (95 atoms): 941 s on 16 vCPUs (AMD EPYC)."]}